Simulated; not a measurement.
{"formula": "C19H16BrOP", "space_group": "P2_1", "property": "point defect", "of": {"defect": "C vacancy", "site_is_one_of": [["C", "2a", 0.0078, 0, 0.3331], ["C", "2a", 0.033, 0.7601, 0.5799], ["C", "2a", 0.0829, 0.5927, 0.5999], ["C", "2a", 0.1043, 0.3328, 0.3723], ["C", "2a", 0.1195, 0.3106, 0.9816], ["C", "2a", 0.1484, 0.0679, 0.2849], ["C", "2a", 0.1931, 0.2375, 0.3056], ["C", "2a", 0.2787, 0.6908, 0.8615], ["C", "2a", 0.342, 0.8099, 0.9302], ["C", "2a", 0.3622, 0.2081, 0.0837], ["C", "2a", 0.3916, 0.7955, 0.2761], ["C", "2a", 0.3968, 0.5817, 0.819], ["C", "2a", 0.4255, 0.0521, 0.6085], ["C", "2a", 0.4231, 0.0882, 0.1546], ["C", "2a", 0.4234, 0.8208, 0.3768], ["C", "2a", 0.4523, 0.0273, 0.7089], ["C", "2a", 0.4549, 0.6476, 0.2338], ["C", "2a", 0.487, 0.1991, 0.5655], ["C", "2a", 0.4787, 0.3195, 0.0421]]}, "method": {"name": "r²SCAN+rVV10 supercell at one k-point, searched from several starting structures in PBEsol, corrected for its size, and set against HSE06's band edges", "program": "VASP 6.6.1, with our DFT code for the band edges and the permittivity, and pydefect 0.10.1 for the correction"}, "notes": ["Only the nearest neighbours are listed, so longer bonds may be left out.", "The remaining notes are on the crystal's structure and ground state.", "In a crystal of molecules, the gap in r²SCAN+rVV10 was typically 35 to 45% narrower than by G₀W₀ in our tests."], "caution": "Some of these results are doubtful; see the notes after them.", "values": {"stable_charges": null, "transition_levels": null, "formation_energy_with_fermi_level_at_valence_band_top_eV": null, "formation_energy_with_fermi_level_in_mid_gap_eV": null}, "structure": {"cell": {"a": 7.602, "b": 7.854, "c": 13.688, "beta": 93.72}, "sites": [["C", "2a", 0.0078, 0, 0.3331], ["C", "2a", 0.033, 0.7601, 0.5799], ["C", "2a", 0.0829, 0.5927, 0.5999], ["C", "2a", 0.1043, 0.3328, 0.3723], ["C", "2a", 0.1195, 0.3106, 0.9816], ["C", "2a", 0.1484, 0.0679, 0.2849], ["C", "2a", 0.1931, 0.2375, 0.3056], ["C", "2a", 0.2787, 0.6908, 0.8615], ["C", "2a", 0.342, 0.8099, 0.9302], ["C", "2a", 0.3622, 0.2081, 0.0837], ["C", "2a", 0.3916, 0.7955, 0.2761], ["C", "2a", 0.3968, 0.5817, 0.819], ["C", "2a", 0.4255, 0.0521, 0.6085], ["C", "2a", 0.4231, 0.0882, 0.1546], ["C", "2a", 0.4234, 0.8208, 0.3768], ["C", "2a", 0.4523, 0.0273, 0.7089], ["C", "2a", 0.4549, 0.6476, 0.2338], ["C", "2a", 0.487, 0.1991, 0.5655], ["C", "2a", 0.4787, 0.3195, 0.0421], ["H", "2a", 0.018, 0.7756, 0.0326], ["H", "2a", 0.1004, 0.8324, 0.5263], ["H", "2a", 0.1438, 0.4635, 0.3868], ["H", "2a", 0.1291, 0.4457, 0.0007], ["H", "2a", 0.139, 0.6838, 0.8401], ["H", "2a", 0.1907, 0.5342, 0.5642], ["H", "2a", 0.1904, 0.2871, 0.9159], ["H", "2a", 0.2528, 0.8977, 0.9629], ["H", "2a", 0.3008, 0.2951, 0.2695], ["H", "2a", 0.354, 0.9573, 0.5644], ["H", "2a", 0.3481, 0.4888, 0.7653], ["H", "2a", 0.3765, 0.9364, 0.4097], ["H", "2a", 0.4018, 0.914, 0.7426], ["H", "2a", 0.4305, 0.626, 0.1557], ["H", "2a", 0.4314, 0.4132, 0.9887], ["H", "2a", 0.4626, 0.2204, 0.4874], ["P", "2a", 0.2595, 0.939, 0.1959], ["O", "2a", 0.1862, 0.2063, 0.0609], ["Br", "2a", 0.0647, 0.2709, 0.6913]], "relaxed_in": "r²SCAN+rVV10", "starting_structure": "a measured one from the Crystallography Open Database"}, "ground_state": {"method": "r²SCAN+rVV10", "program": "our DFT code", "energy_above_hull_meV_per_atom": 224, "magnetic_order": "none"}, "notes_on_the_results": {"notes": ["Charges from +2 to −2 were calculated, in a supercell of 152 atoms whose images lie 10.9 Å apart. There, at one mean-value k-point, away from Γ, VASP relaxed 20 defect structures with PBEsol, and then, with r²SCAN+rVV10, the best at each charge that the defect held. A relaxation stops, often at its first step in the second functional, once it is predicted to gain under 4 meV more in the first or 8 meV in the second, and that gain is counted. One that runs out of steps may have up to 50 meV left. The size correction (after Kumagai and Oba) uses a static permittivity taken as 3.0 to 3.4 by axis. In our DFT code's perturbation theory with r²SCAN a polar vibration is too near zero in frequency to fix the permittivity, and that vibration is taken as real and very soft. Of the 19 sites that C has, only three were calculated.", "The band edges are HSE06's, by our DFT code, 4.1 eV apart. Aligned by the mean electrostatic potential, HSE06's valence-band top lies 0.38 eV below r²SCAN+rVV10's, and its conduction-band bottom 0.37 eV above r²SCAN+rVV10's, whose gap is 3.39 eV with the supercell's settings. Unless it is said below, a deep level stays put while those edges move, so its depth changes by that edge's shift.", "The defect's levels aren't settled, since at a charge of −2 the whole cell rearranged. Started from the same rearrangement, the perfect supercell gains nothing that matters in PBEsol, so the rearrangement is the defect's own, and reaches too far for this cell.", "The study goes on without counting those runs of the defect, so none of the numbers below is settled. The perfect crystal itself may gain by the distortion that one of the defect's states sets off. As the Fermi level rises through the gap, the defect's charge goes from +1 to 0, then −2. (+1/0) lies 0.12 eV above the valence-band top and 4.03 eV below the conduction-band bottom. (0/−2) lies 4.09 eV above the valence-band top and 0.05 eV below the conduction-band bottom. It takes more than one electron at once (negative U), and there the charge −1 lies 0.13 eV higher.", "At a charge of 0, one H atom nearby moves 1.2 Å, and then has 1 H at 0.76 Å, while 2 other H atoms move 0.9 to 1.1 Å, and 4 atoms have between them formed 1 H–H bond of 0.76 Å and 1 H–O bond of 0.97 Å. At a charge of +1, with one unpaired electron and 72% of the atoms' spin on one O and three C, one H atom nearby moves 2.6 Å, into the empty site, and then has 1 H at 0.75 Å, while 2 other H atoms move 1.9 to 2.0 Å, and 4 atoms have between them formed 1 H–H bond of 0.75 Å and 1 H–P bond of 1.40 Å. At a charge of −2, one H atom nearby moves 3.1 Å, into the empty site, and then has 1 H at 0.76 Å, while 2 other H atoms move 2.4 to 3.0 Å, and 4 atoms have between them formed 1 H–H bond of 0.76 Å and 1 C–H bond of 1.11 Å.", "Formation energy, not settled: 0.22 eV with the Fermi level in mid-gap (0.10 eV at the valence-band top and 0.12 eV at the conduction-band bottom), with a chemical potential, counted from the element at 0 K, of 0.00 eV for C, in equilibrium with elemental C, solid CH₄ from the Materials Project, solid (H₃O)Br from the Materials Project, solid H₃PO₄ from the Materials Project and solid C₄H₁₂PBr. By these energies the crystal can't form from Br₂, H₂ and O₂ at 1000 K and 1 bar (−1.08 eV for Br, −0.71 eV for H and −1.10 eV for O), so, of the growths that its competing phases allow, the one that needs the least of those gases is taken, whether or not it is the best. These energies put the crystal 224 meV per atom above its competing phases of other formulas, so it is taken as level with them, which narrows the chemical potentials' range or fixes them.", "At a charge of −2 the defect can capture a hole from the valence-band top, which frees 3.97 eV. Its luminescence isn't settled, since its levels aren't, so these numbers are only for information. The atoms then move, by 2.5 amu^½ Å in mass-weighted distance, and give 0.21 eV to phonons, so the emission peaks at 3.76 eV. Of that relaxation, 0.03 eV is the correction for the cell's size, mostly for the ions' polarisation beyond it. The motion and its forces are only those within the cell. By the forces that set off that motion, the phonons' mean energy is 107 meV, and so the Huang–Rhys factor is 1.9. That makes the band 0.35 eV wide at half its height in the cold, and 0.36 eV at 300 K. The two states' parabolas cross 17.0 eV up, which is the classical barrier to capture without light. Any error in HSE06's gap passes into these energies. This capture is at the level (−1/−2), 3.97 eV above the valence-band top and 0.18 eV below the conduction-band bottom. That isn't among the levels above, since the state at a charge of −1 misses being stable by 0.13 eV where it comes nearest. In that state, with one unpaired electron and 74% of the atoms' spin on four C, one H atom nearby moves 3.2 Å, into the empty site, and then has 1 H at 0.75 Å, while 2 other H atoms move 2.4 to 3.0 Å, and 4 atoms have between them formed 1 H–H bond of 0.75 Å and 1 C–H bond of 1.11 Å.", "At a charge of −2 at least one starting structure didn't settle, or rearranged the whole cell, and is left out. It didn't settle on every site, so a lower one may have been missed. That near the conduction-band bottom, and at so high a charge, (0/−2) may not lie in the gap at all, given the error of the correction for the cell's size. (+1/0) lies inside r²SCAN+rVV10's own valence band, and is in the gap only if it really stays put while that edge moves to HSE06's. (0/−2) lies inside r²SCAN+rVV10's own conduction band, and is in the gap only if it really stays put while that edge moves to HSE06's."], "on_the_method": {"known_error": "This sort of defect wasn't checked systematically, but donors' levels deeper than 0.1 eV were 0.4 eV from measured ones on average, and anion vacancies' 0.6 eV; formation energies were 0.5 eV off for Schottky and Frenkel pairs, nearly all in halides, and a like calculation of neutral oxygen vacancies was 0.8 eV off."}}, "run_times": {"this_property": ["Our DFT code, r²SCAN single point, 2 runs (76 atoms): 15 s (12 k-points) and 29 s (48 k-points) on 16 vCPUs (Intel Xeon).", "Our DFT code, r²SCAN single point with band energies, 3 runs (76 atoms): from 29 s (24 k-points, bands at 4 k-points) to 52 s (12 k-points, bands at 42 k-points) on 16 vCPUs (Intel Xeon), summing to 2.2 min.", "Our DFT code, HSE06 single point with band energies (76 atoms, 8 k-points, bands at 1 k-point): 2.2 min on 32 vCPUs (AMD EPYC).", "Our DFT code, r²SCAN DFPT Γ-point phonons, permittivity and Born charges with their ground state (76 atoms, 12 k-points, further k-points of its own for the field's response): 8.9 min on 16 vCPUs (Intel Xeon).", "pydefect, finite-size charge corrections, 21 runs: 2 to 4 s each on 4 vCPUs (AMD EPYC), summing to 55 s.", "Its runs, timed or not, include those on the perfect crystal, and any on an element, but not those behind its hull of competing phases."]}}